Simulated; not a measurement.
{"formula": "BiGaAl2O6", "space_group": "C2/c", "property": "spin–orbit splittings at the band edges", "method": {"name": "r²SCAN with spin–orbit coupling", "program": "dft", "known_error": "In our tests on 11 semiconductors with no atom heavier than tellurium, r²SCAN's split-off energies were typically 5% under the measured ones (in Carrier and Wei, arXiv:cond-mat/0403409), while its gaps are usually too narrow, and its spin splittings have had only one test against measurement (Sakano et al., arXiv:1205.3005)."}, "notes": ["The bands, and so the gap, were made self-consistent with spin–orbit coupling, with no atom moved.", "The crystal has an inversion, which with time reversal keeps every level twofold, so no band's spins are split.", "Coordinates of k are in the reciprocal axes of the conventional cell.", "The remaining notes are on the crystal's structure and ground state.", "With spin–orbit coupling a gap in r²SCAN is usually too narrow, so it needn't be nearer the real one than the gap without."], "structure": {"cell": {"a": 8.661, "b": 10.683, "c": 6.055, "beta": 116.12}, "sites": [["Bi", "4e", 0, 0.1044, 0.25], ["Ga", "4e", 0, 0.7965, 0.25], ["Al", "8f", 0.1288, 0.4261, 0.1688], ["O", "8f", 0.1003, 0.2671, 0.059], ["O", "8f", 0.1199, 0.4514, 0.4595], ["O", "8f", 0.1317, 0.0782, 0.6875]], "relaxed_in": "r²SCAN", "starting_structure": "a calculated one from the Alexandria database"}, "values": {"r²SCAN_gap_without_the_coupling_eV": 3.22, "r²SCAN_gap_with_the_coupling_eV": 2.74, "valence_top_at": "near k = (0.08, 1, −0.37)", "conduction_bottom_at": "near k = (0.67, 0, −0.12)", "valence_spin_splitting_meV": 0, "valence_spin_splitting_coefficient_α_eV_Å": 0, "conduction_spin_splitting_meV": 0, "conduction_spin_splitting_coefficient_α_eV_Å": 0}, "ground_state": {"method": "r²SCAN", "program": "dft", "energy_above_hull_meV_per_atom": 112, "magnetic_order": "none"}, "notes_on_the_results": {"notes": ["Without the coupling, neither edge is a threefold level that lies clear of the other bands, so no split-off energy is given.", "The remaining notes are on the crystal's structure and ground state.", "Without spin–orbit coupling, a wide gap in r²SCAN of an oxide of Bi is typically within about 10% of the measured edge of absorption."]}, "run_times": {"this_property": ["r²SCAN+SOC single point with band energies (20 atoms, 36 k-points, with a search for the band edges over many further k-points): 15 s on 16 vCPUs (AMD EPYC)."]}}